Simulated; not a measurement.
{"series": "dissociative adsorption, as the crystal changes (reaction: In(CH₃)₃(g) → In(CH₃)₂* + CH₃*; face: (110); cover of the other sites: none; site: two bonded surface atoms)", "what_changes": "the crystal", "about": "These values are gathered from the members' own records, and the series may have further members that aren't given here. A pair of members is compared in the methods that have both. The methods disagree on it if two put it in opposite orders, each by more than any stated margin, and it's otherwise too close to tell if one is within that margin. Signs are counted likewise. A percentage is null where the mean size is within the margin. Agreement between methods doesn't show that they're right.", "quantities": [{"quantity": "the largest rise on the whole way from the reactants to the products, any desorption included, in eV", "methods_and_checks": ["Plane-wave PAW DFT on slabs in the DFT code, with no zero-point terms. A learned potential proposed the structures, r²SCAN+rVV10 converged them, and any other method is a single point on those. This sort of step missed our check against measurements. Against 3 measured activation energies of hydrides' and HCl's sticking on Si(001) and Ge(001), with zero-point terms added and the lowest of our mechanisms for each, r²SCAN+rVV10 was off by 0.33 eV on average (98% of their mean size), and too low in each. On the same structures the error was 0.26 eV (77%) in HSE06-D3(BJ), 0.21 eV (62%) in rev-vdW-DF2, 0.19 eV (57%) in RPBE. An apparent activation energy of sticking is only a rough measure of the saddle's energy from the gas. RPBE has no dispersion term, so can put a state that dispersion binds, as it does a large adsorbed molecule, far too high. The methods' agreement is therefore also counted without it."], "members": [{"member": "AlAs, at two bonded surface atoms (bare Al and bare As)", "note": "No saddle was found. Its own record lists a doubt.", "r²SCAN+rVV10": 0.0}, {"member": "AlSb, at two bonded surface atoms (bare Al and bare Sb)", "note": "No saddle was found. Its own record lists a doubt. In its lowest product a fragment is also bonded to a further atom of the surface, and other members may have missed such a form.", "r²SCAN+rVV10": 0.0}, {"member": "GaAs, at two bonded surface atoms (bare Ga and bare As)", "note": "A path with no barrier was found. The rise from the adsorbed complex is unknown."}, {"member": "GaSb, at two bonded surface atoms (bare Ga and bare Sb)", "note": "A path with no barrier was found. The rise from the adsorbed complex is unknown."}, {"member": "InAs, at two bonded surface atoms (bare In and bare As)", "note": "A path with no barrier was found. The rise from the adsorbed complex is unknown."}, {"member": "InSb, at two bonded surface atoms (bare In and bare Sb)", "note": "A path with no barrier was found. The rise from the adsorbed complex is unknown."}]}, {"quantity": "the reaction energy, in eV", "methods_and_checks": ["Plane-wave PAW DFT on slabs in the DFT code, with no zero-point terms. A learned potential proposed the structures, r²SCAN+rVV10 converged them, and any other method is a single point on those. This sort of step missed our check against measurements. Against 3 measured activation energies of hydrides' and HCl's sticking on Si(001) and Ge(001), with zero-point terms added and the lowest of our mechanisms for each, r²SCAN+rVV10 was off by 0.33 eV on average (98% of their mean size), and too low in each. On the same structures the error was 0.26 eV (77%) in HSE06-D3(BJ), 0.21 eV (62%) in rev-vdW-DF2, 0.19 eV (57%) in RPBE. An apparent activation energy of sticking is only a rough measure of the saddle's energy from the gas. RPBE has no dispersion term, so can put a state that dispersion binds, as it does a large adsorbed molecule, far too high. The methods' agreement is therefore also counted without it."], "members": [{"member": "AlAs, at two bonded surface atoms (bare Al and bare As)", "note": "Its own record lists a doubt.", "r²SCAN+rVV10": -2.07, "HSE06-D3(BJ)": -2.32, "rev-vdW-DF2": -1.83, "RPBE": -0.72, "ωB97M-V": -2.15}, {"member": "AlSb, at two bonded surface atoms (bare Al and bare Sb)", "note": "Its own record lists a doubt. In its lowest product a fragment is also bonded to a further atom of the surface, and other members may have missed such a form.", "r²SCAN+rVV10": -2.13, "HSE06-D3(BJ)": -2.35, "rev-vdW-DF2": -1.81, "RPBE": -0.9, "ωB97M-V": -2.11}, {"member": "GaAs, at two bonded surface atoms (bare Ga and bare As)", "note": "Its own record lists a doubt. A deeper minimum, in which a bond had already parted, isn't counted.", "r²SCAN+rVV10": -1.81, "HSE06-D3(BJ)": -2.03, "rev-vdW-DF2": -1.49, "RPBE": -0.37, "ωB97M-V": -1.85}, {"member": "GaSb, at two bonded surface atoms (bare Ga and bare Sb)", "r²SCAN+rVV10": -1.68, "HSE06-D3(BJ)": -1.95, "rev-vdW-DF2": -1.38, "RPBE": -0.36, "ωB97M-V": -1.77}, {"member": "InAs, at two bonded surface atoms (bare In and bare As)", "r²SCAN+rVV10": -1.51, "HSE06-D3(BJ)": -1.72, "rev-vdW-DF2": -1.21, "RPBE": -0.17, "ωB97M-V": -1.58}, {"member": "InSb, at two bonded surface atoms (bare In and bare Sb)", "r²SCAN+rVV10": -1.34, "HSE06-D3(BJ)": -1.59, "rev-vdW-DF2": -1.08, "RPBE": -0.11, "ωB97M-V": -1.45}], "agreement": {"margin": 0.03, "all methods but RPBE": {"on_each_member's_sign": {"agree": 6, "disagree": 0}, "on_each_pair's_order": {"agree": 14, "disagree": 1}}, "all methods": {"on_each_member's_sign": {"agree": 6, "disagree": 0}, "on_each_pair's_order": {"agree": 13, "disagree": 1, "too_close_to_tell": 1}}, "HSE06-D3(BJ) against r²SCAN+rVV10": {"on_each_member's_sign": {"agree": 6, "disagree": 0}, "on_each_pair's_order": {"agree": 14, "disagree": 0, "too_close_to_tell": 1}, "mean_difference": -0.237, "mean_absolute_difference_as_percent_of_the_mean_size": 13.5, "mean_absolute_difference_in_changes_between_members_as_percent_of_their_mean_size": 7.3}, "rev-vdW-DF2 against r²SCAN+rVV10": {"on_each_member's_sign": {"agree": 6, "disagree": 0}, "on_each_pair's_order": {"agree": 14, "disagree": 0, "too_close_to_tell": 1}, "mean_difference": 0.29, "mean_absolute_difference_as_percent_of_the_mean_size": 16.5, "mean_absolute_difference_in_changes_between_members_as_percent_of_their_mean_size": 10.1}, "ωB97M-V against r²SCAN+rVV10": {"on_each_member's_sign": {"agree": 6, "disagree": 0}, "on_each_pair's_order": {"agree": 14, "disagree": 1}, "mean_difference": -0.0617, "mean_absolute_difference_as_percent_of_the_mean_size": 3.9, "mean_absolute_difference_in_changes_between_members_as_percent_of_their_mean_size": 14.1}, "RPBE against r²SCAN+rVV10": {"on_each_member's_sign": {"agree": 6, "disagree": 0}, "on_each_pair's_order": {"agree": 14, "disagree": 0, "too_close_to_tell": 1}, "mean_difference": 1.32, "mean_absolute_difference_as_percent_of_the_mean_size": 75.0, "mean_absolute_difference_in_changes_between_members_as_percent_of_their_mean_size": 24.8}}}, {"quantity": "the adsorption energy, in eV", "methods_and_checks": ["Plane-wave PAW DFT on slabs in the DFT code, with no zero-point terms. A learned potential proposed the structures, r²SCAN+rVV10 converged them, and any other method is a single point on those. This sort of step missed our check against measurements. Against 3 measured activation energies of hydrides' and HCl's sticking on Si(001) and Ge(001), with zero-point terms added and the lowest of our mechanisms for each, r²SCAN+rVV10 was off by 0.33 eV on average (98% of their mean size), and too low in each. On the same structures the error was 0.26 eV (77%) in HSE06-D3(BJ), 0.21 eV (62%) in rev-vdW-DF2, 0.19 eV (57%) in RPBE. An apparent activation energy of sticking is only a rough measure of the saddle's energy from the gas. RPBE has no dispersion term, so can put a state that dispersion binds, as it does a large adsorbed molecule, far too high. The methods' agreement is therefore also counted without it."], "members": [{"member": "GaAs, at two bonded surface atoms (bare Ga and bare As)", "note": "Its own record lists a doubt. A deeper minimum, in which a bond had already parted, isn't counted.", "r²SCAN+rVV10": -1.16, "HSE06-D3(BJ)": -1.32, "rev-vdW-DF2": -0.87, "RPBE": 0.17, "ωB97M-V": -1.11}, {"member": "GaSb, at two bonded surface atoms (bare Ga and bare Sb)", "r²SCAN+rVV10": -0.71, "HSE06-D3(BJ)": -0.88, "rev-vdW-DF2": -0.55, "RPBE": 0.3, "ωB97M-V": -0.79}, {"member": "InAs, at two bonded surface atoms (bare In and bare As)", "r²SCAN+rVV10": -1.26, "HSE06-D3(BJ)": -1.39, "rev-vdW-DF2": -0.96, "RPBE": 0.01, "ωB97M-V": -1.21}, {"member": "InSb, at two bonded surface atoms (bare In and bare Sb)", "r²SCAN+rVV10": -0.86, "HSE06-D3(BJ)": -0.97, "rev-vdW-DF2": -0.6, "RPBE": 0.3, "ωB97M-V": -0.84}], "agreement": {"margin": 0.03, "all methods but RPBE": {"on_each_member's_sign": {"agree": 4, "disagree": 0}, "on_each_pair's_order": {"agree": 6, "disagree": 0}}, "all methods": {"on_each_member's_sign": {"agree": 0, "disagree": 3, "too_close_to_tell": 1}, "on_each_pair's_order": {"agree": 5, "disagree": 0, "too_close_to_tell": 1}}, "HSE06-D3(BJ) against r²SCAN+rVV10": {"on_each_member's_sign": {"agree": 4, "disagree": 0}, "on_each_pair's_order": {"agree": 6, "disagree": 0}, "mean_difference": -0.143, "mean_absolute_difference_as_percent_of_the_mean_size": 14.3, "mean_absolute_difference_in_changes_between_members_as_percent_of_their_mean_size": 10.8}, "rev-vdW-DF2 against r²SCAN+rVV10": {"on_each_member's_sign": {"agree": 4, "disagree": 0}, "on_each_pair's_order": {"agree": 6, "disagree": 0}, "mean_difference": 0.252, "mean_absolute_difference_as_percent_of_the_mean_size": 25.3, "mean_absolute_difference_in_changes_between_members_as_percent_of_their_mean_size": 23.1}, "ωB97M-V against r²SCAN+rVV10": {"on_each_member's_sign": {"agree": 4, "disagree": 0}, "on_each_pair's_order": {"agree": 6, "disagree": 0}, "mean_difference": 0.01, "mean_absolute_difference_as_percent_of_the_mean_size": 5.0, "mean_absolute_difference_in_changes_between_members_as_percent_of_their_mean_size": 21.5}, "RPBE against r²SCAN+rVV10": {"on_each_member's_sign": {"agree": 0, "disagree": 3, "too_close_to_tell": 1}, "on_each_pair's_order": {"agree": 5, "disagree": 0, "too_close_to_tell": 1}, "mean_difference": 1.19, "mean_absolute_difference_as_percent_of_the_mean_size": 119.5, "mean_absolute_difference_in_changes_between_members_as_percent_of_their_mean_size": 54.9}}}]}